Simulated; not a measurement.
{"series": "Substitutional Ga at the perfect screw dislocation (glide set) in diamond-cubic elements", "what_changes": "the host", "about": "These values are gathered from the members' own records, and the series may have further members that aren't given here. A pair of members is compared in the methods that have both. The methods disagree on it if two put it in opposite orders, each by more than any stated margin, and it's otherwise too close to tell if one is within that margin. Signs are counted likewise. A percentage is null where the mean size is within the margin. Agreement between methods doesn't show that they're right.", "quantities": [{"quantity": "the binding energy at the best place found, with the Fermi level at mid-gap unless a note says otherwise, in eV (positive for attraction)", "methods_and_checks": ["Plane-wave PAW DFT, on periodic arrays of dislocations 1 to 4 nm apart. r²SCAN relaxed the structures, and the other methods are single points. This kind of calculation missed its small check against measurements. In Si, r²SCAN binds neutral O 44% and neutral B 90% more strongly than measured, and neutral Au 53% more weakly, though measurements average over sites. A weaker check of sites, mostly against images of nitride alloys, passed with 9 of 10: in eight cases in GaN, AlN and diamond (four from one experiment) r²SCAN puts the solute on the observed side of the core, as its size alone would, and in GaN it picks the dislocation that gathers more Al, but not the one that gathers more Mg. Binding energies in other hosts, and the charge levels, are unchecked."], "members": [{"member": "Si", "note": "Its charge is −1 at the core and −1 in the perfect crystal.", "r²SCAN": 0.24, "HSE06": 0.27, "dielectric-dependent r²SCAN hybrid": 0.25}, {"member": "Ge", "note": "Its charge is −1 at the core and −1 in the perfect crystal. Its Fermi level is 48% of the way up the gap. In r²SCAN the clean cell would itself take up charge at that Fermi level, so the neutral line isn't the true reference there. Its record lists other doubts.", "r²SCAN": 0.15, "HSE06": 0.16, "dielectric-dependent r²SCAN hybrid": 0.15}], "agreement": {"margin": 0.03, "all methods": {"on_each_member's_sign": {"agree": 2, "disagree": 0}, "on_each_pair's_order": {"agree": 1, "disagree": 0}}, "HSE06 against r²SCAN": {"on_each_member's_sign": {"agree": 2, "disagree": 0}, "on_each_pair's_order": {"agree": 1, "disagree": 0}, "mean_difference": 0.02, "mean_absolute_difference_as_percent_of_the_mean_size": 10.3, "mean_absolute_difference_in_changes_between_members_as_percent_of_their_mean_size": 22.2}, "dielectric-dependent r²SCAN hybrid against r²SCAN": {"on_each_member's_sign": {"agree": 2, "disagree": 0}, "on_each_pair's_order": {"agree": 1, "disagree": 0}, "mean_difference": 0.005, "mean_absolute_difference_as_percent_of_the_mean_size": 2.6, "mean_absolute_difference_in_changes_between_members_as_percent_of_their_mean_size": 11.1}}}]}